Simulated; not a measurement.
{"formula": "RbKAgH3", "space_group": "P2_1/m", "property": "band gap", "method": {"name": "HSE06, without phonons or spin–orbit coupling, but for the values that name the coupling", "program": "dft", "known_error": "In our tests on 80 compounds of Cu or Ag, HSE06 missed the measured gap by 0.35 eV on average, and was usually too narrow."}, "notes": ["HSE06's band edges were sought on its k-mesh, at points where the ground state's bands lie at or near their edges, and where its own levels pointed to a narrower gap. So a place that symmetry doesn't fix is usually taken from those bands, and is only rough.", "Coordinates of k are in the reciprocal axes of the conventional cell."], "structure": {"cell": {"a": 7.149, "b": 4.255, "c": 9.53, "beta": 105.66}, "sites": [["Rb", "2e", 0.0058, 0.25, 0.2915], ["K", "2e", 0.4645, 0.25, 0.6558], ["Ag", "2e", 0.3295, 0.25, 0.0162], ["H", "2e", 0.2512, 0.25, 0.8339], ["H", "2e", 0.3678, 0.25, 0.1983], ["H", "2e", 0.7557, 0.25, 0.5114]], "relaxed_in": "r²SCAN", "starting_structure": "a calculated one from the Alexandria database"}, "values": {"band_gap_eV": 3.22, "gap_type": "indirect", "valence_top_at": "Γ", "conduction_bottom_at": "near k = (0.5, 0.45, −0.5)", "least_direct_gap_eV": 3.33, "least_direct_gap_at": "near k = (0.5, 0.45, −0.5)", "band_gap_with_spin_orbit_eV": 3.22}, "ground_state": {"method": "r²SCAN", "program": "dft", "energy_above_hull_meV_per_atom": 48, "band_gap_eV": 2.61, "magnetic_order": "none"}, "notes_on_the_results": {"notes": ["Spin–orbit coupling doesn't change the gap in r²SCAN on this structure, and so is taken not to change HSE06's."]}, "run_times": {"this_property": ["HSE06 single point with band energies (12 atoms, 36 k-points, bands at 6 k-points): 16 s on 16 vCPUs (Intel Xeon).", "r²SCAN+SOC single point with band energies (12 atoms, 36 k-points, with a search for the band edges over many further k-points): 10 s on 16 vCPUs (AMD EPYC).", "Together these used 6.9 vCPU-minutes.", "Of these, the runs added for a study of the band edges with spin–orbit coupling (methods run: r²SCAN+SOC) used 2.7 vCPU-minutes.", "A calculation may also rest on runs that weren't added for it."]}}